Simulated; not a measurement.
{"formula": "Cs2RbInSb2", "space_group": "Ibam", "property": "orbital make-up of the electronic states", "method": {"name": "r²SCAN+rVV10, with Löwdin's projections of the states", "program": "our DFT code", "known_error": "In our tests on 61 crystals, our DFT code and VASP agreed within 0.05 eV on a centre and 1 point on a share nine times in ten, but another choice of orbitals often changes a share by 10 to 60% of itself, and typically moves a centre by 0.1 eV, or by 0.3 for an early metal's d and 0.7 for a metal's p."}, "notes": ["Our DFT code projects the states on free atoms' orbitals, made orthogonal by Löwdin's method, and our own script averages over energy, so counts and shares are approximate.", "A shell's centre is the mean energy of the middle 80% of its filled states, over all its element's atoms, and its marks are the means around their 10% and 90% points. Its count includes its share of the bonds, so a formally empty shell has one too.", "Energies are from the valence-band top, and states are counted down to −17 eV. A shell may have gaps between its marks, so its centre is a mean and needn't be a level. Weight in a distant band can pull a mark far out, and the centre too.", "The shares of the highest filled and the lowest empty state are means over any states that are degenerate with them. Those within 0.3 eV can differ, since a flatter band nearby can outweigh that state.", "The empty d shell of Cs isn't projected on, so the other atoms' shares take in part of that weight.", "These states are calculated without spin–orbit coupling, which would split Cs 5p, In 5p, Rb 4p and Sb 5p.", "The remaining notes are on the crystal's structure and ground state.", "Without spin–orbit coupling, a narrow gap in r²SCAN+rVV10 of a compound of Sb, Te, Hg or Tl can be too wide as well as too narrow."], "caution": "Some of these results are doubtful; see the notes after them.", "values": {"filled_shells": {"Cs 5p": {"electrons_per_atom": 6.0, "centre_eV": -9.65, "lower_mark_eV": -9.9, "upper_mark_eV": -9.3}, "Rb 4p": {"electrons_per_atom": 6.0, "centre_eV": -12.15, "lower_mark_eV": -12.4, "upper_mark_eV": -11.9}, "In 5s": {"electrons_per_atom": 1.2, "centre_eV": -5.14, "lower_mark_eV": -9.2, "upper_mark_eV": -4.0}, "In 5p": {"electrons_per_atom": 1.9, "centre_eV": null, "lower_mark_eV": null, "upper_mark_eV": -0.9}, "Sb 5s": {"electrons_per_atom": 1.7, "centre_eV": -8.04, "lower_mark_eV": -9.4, "upper_mark_eV": -5.4}, "Sb 5p": {"electrons_per_atom": 4.2, "centre_eV": -1.03, "lower_mark_eV": -3.4, "upper_mark_eV": -0.2}}, "shares_within_0.3_eV_of_the_valence_band_top_percent": {"Sb 5p": 91, "In 5p": 1, "the rest": 8}, "shares_within_0.3_eV_of_the_conduction_band_bottom_percent": {"Sb 5p": 28, "In 5s": 26, "In 5p": 3, "Sb 5s": 3, "the rest": 41}, "shares_of_the_highest_filled_state_percent": {"Sb 5p": 95, "the rest": 5}, "shares_of_the_lowest_empty_state_percent": {"Sb 5s": 26, "Sb 5p": 6, "In 5s": 4, "the rest": 65}}, "structure": {"cell": {"a": 8.365, "b": 16.575, "c": 7.602}, "sites": [["Cs", "8j", 0.2383, 0.3291, 0], ["Rb", "4a", 0, 0, 0.25], ["In", "4b", 0.5, 0, 0.25], ["Sb", "8j", 0.1872, 0.5955, 0]], "relaxed_in": "r²SCAN+rVV10", "starting_structure": "a calculated one from the Alexandria database"}, "ground_state": {"method": "r²SCAN+rVV10", "program": "our DFT code", "energy_above_hull_meV_per_atom": 0, "magnetic_order": "none"}, "notes_on_the_results": {"notes": ["Part of In 5p lies far down, among the s bands, which pull its lower mark down to −8.9 eV, and can pull its centre too, which comes out at −3.26 eV, so neither is given as a value.", "The highest energy at which Cs 5p holds most of the states is −9.50 eV, and the next band begins 0.50 eV above that. The highest energy at which Rb 4p holds most of the states is −11.80 eV, and the next band begins 1.70 eV above that.", "The rest of the states lies in shells that aren't named, such as most elements' outer s, or in no orbital, as between the atoms. At the conduction-band bottom it is so large that the named shells are a poor description. Most metals' empty p shells aren't projected on, so their neighbours' counts and shares take in part of that weight."]}, "run_times": {"this_property": ["Our DFT code, r²SCAN+rVV10 single point with density of states (12 atoms, 4×4×4 k-mesh, 8×8×8 k-mesh for the density of states): 52 s on 16 vCPUs (Intel Xeon)."]}}